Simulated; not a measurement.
{"formula": "ZrTi", "space_group": "Pmma", "property": "electric field gradients and quadrupole couplings", "method": {"name": "r²SCAN", "program": "dft", "known_error": "In our tests on 74 crystals, 83 quadrupole couplings of various elements lay typically 10% from the measured ones, and within 25% four times in five, though small ones can be far off."}, "notes": ["The gradients are for atoms at rest. Vzz is the tensor's principal value of largest size. A coupling is the size of eQVzz/h, for the isotope's tabulated quadrupole moment Q (Stone, IAEA, INDC(NDS)-0833, 2021)."], "caution": "Some of these results are doubtful; see the notes after them.", "values": {"sites": {"Zr": {"Vzz_1e21_V_per_m2": 5.04, "asymmetry": 0.38, "isotope": "91Zr", "quadrupole_coupling_size_MHz": 21.5, "highest_NQR_line_MHz": 6.27}, "Ti": {"Vzz_1e21_V_per_m2": 1.65, "asymmetry": 0.07, "Vzz_axis": "along a", "isotope": "49Ti", "quadrupole_coupling_size_MHz": 9.85, "highest_NQR_line_MHz": 2.11}}}, "structure": {"cell": {"a": 4.873, "b": 3.13, "c": 5.343}, "sites": [["Zr", "2e", 0.25, 0, 0.1825], ["Ti", "2f", 0.25, 0.5, 0.6617]], "relaxed_in": "r²SCAN", "starting_structure": "a calculated one from the Open Quantum Materials Database"}, "ground_state": {"method": "r²SCAN", "program": "dft", "energy_above_hull_meV_per_atom": 51, "magnetic_order": "none"}, "notes_on_the_results": {"notes": ["At Zr, a coarser mesh of k-points may change the gradient by up to a quarter, or by 0.04 × 10²¹ V/m² where it is small.", "The remaining notes are on the crystal's structure and ground state.", "Another structure of this formula, one from OQMD in space group Amm2, lies 6 meV per atom below the crystal."]}, "run_times": {"this_property": ["r²SCAN single point with electric field gradients, 2 runs (4 atoms): 6 s (4,752 k-points) and 25 s (12,000 k-points) on 16 vCPUs."]}}